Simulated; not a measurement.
{"formula": "Rb2UTaS6", "space_group": "R-3m", "property": "effective masses", "method": {"name": "r²SCAN+rVV10 without spin–orbit coupling or phonons, as the bare bands' conductivity masses, averaged over each edge's carriers at 300 K", "program": "The DFT code and BoltzTraP2 26.3.1"}, "notes": ["A carrier's mass is the harmonic mean over directions.", "The distance to the next band is the least at one k-point, among the states within 0.1 eV of the edge.", "The masses are averaged over magnetic domains.", "The moments are held in their order, which a real crystal may have lost at 300 K. Another order, even of nearly the same energy, can halve or double a heavy mass.", "Values are capped at 50 mₑ. A heavier mass is only rough, and the interpolation's noise can make it far too light.", "In reality an actinide's 5f bands are much changed by spin–orbit coupling and by correlation, which are left out, so the figures for any edge that is made of them are only a rough guide.", "The remaining notes are on the crystal's structure and ground state.", "A partly filled 5f shell has several states in r²SCAN, and a calculation can end in one that is up to 0.1 eV per atom above the lowest, with another gap and another ranking of the magnetic orders.", "The ground state's moments on uranium are the spins alone, without the orbital moments that spin–orbit coupling brings. The real moments on uranium, and their order, may be quite different, or they may vanish.", "r²SCAN puts the filled 5f levels of uranium too high and the empty ones too low, so the real gap may be much wider than r²SCAN's.", "r²SCAN+rVV10 can choose the wrong magnetic order, or give one to a crystal that really has none."], "caution": "Some of these results are doubtful; see the notes after them.", "structure": {"cell": {"a": 7.161, "c": 36.138}, "sites": [["Rb", "6c", 0, 0, 0.1272], ["Rb", "6c", 0, 0, 0.2899], ["U", "6c", 0, 0, 0.4111], ["Ta", "3a", 0, 0, 0], ["Ta", "3b", 0, 0, 0.5], ["S", "18h", 0.1577, 0.8423, 0.459], ["S", "18h", 0.1589, 0.8411, 0.0391]], "relaxed_in": "r²SCAN+rVV10", "starting_structure": "a calculated one from the Alexandria database"}, "values": {"electron_mass_mₑ": 7.2, "electron_masses_by_direction_mₑ": {"in the ab plane": 4.8, "along c": "over 50"}, "electron_density_of_states_mass_mₑ": 4.3, "effective_density_of_conduction_states_at_300_K_per_cm3": 2.2e+20, "distance_to_the_next_conduction_band_of_its_spin_eV": 0.25, "hole_mass_mₑ": 0.99, "hole_masses_by_direction_mₑ": {"in the ab plane": 0.99, "along c": 1.0}, "hole_density_of_states_mass_mₑ": 0.94, "effective_density_of_valence_states_at_300_K_per_cm3": 2.3e+19, "distance_to_the_next_valence_band_of_its_spin_eV": 0.11}, "ground_state": {"method": "r²SCAN+rVV10", "program": "dft", "energy_above_hull_meV_per_atom": 44, "magnetic_order": "antiferromagnetic"}, "notes_on_the_results": {"notes": ["Electrons: 4.82 mₑ in the ab plane and 470 along c, with a harmonic mean of 7.19. Their density-of-states mass, with all bands and valleys, is 4.30 mₑ. At the edge's own wavevector, the next band of its spin lies 0.29 eV higher. Among the states within 0.1 eV of the edge, that vertical distance falls to about 0.25 eV.", "The gap of these bands, 0.37 eV, is well under HSE06's, 0.79, so their edges may be other states than the real ones, or have other shapes.", "The magnetic cell is twice as large as the crystal's primitive cell. That folds the bands, so the next band can be the same one, brought from another wavevector.", "The remaining notes are on the crystal's structure and ground state.", "The ground state's band edges weren't searched for again with spin–orbit coupling, so its gap with that may be too wide."], "on_the_method": {"known_error": "We have no test on magnets or on bands as narrow as its electrons', whose masses depend strongly on the functional, and whose real carriers often hop as small polarons."}}, "run_times": {"this_property": ["r²SCAN+rVV10 single point with band energies, 7 runs (40 atoms, 64 k-points, spin-polarised): from 2.1 min (bands at 20 k-points) to 6.4 min (bands at 160 k-points) on 16 vCPUs, summing to 25 min.", "BoltzTraP2, band interpolation and Boltzmann transport (40 atoms, 26 bands, 389 irreducible k-points): 9 s on 4 vCPUs (AMD EPYC).", "Together these used 6.6 vCPU-hours."]}}